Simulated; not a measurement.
{"formula": "Ti2MnPt", "space_group": "P4/mmm", "property": "electron–phonon coupling and superconductivity", "method": {"name": "Harmonic phonons and their coupling to the electrons by linear response in r²SCAN, without spin–orbit coupling, and then the isotropic Eliashberg equations, with an assumed μ* of 0.13, the conventional value (arXiv:cond-mat/9604124), which we take at the phonons' root mean square energy", "program": "dft", "known_error": "In our tests on 39 superconductors it gave 0.3 to 5.5 times the measured transition temperature, and typically 1.3 times, on 20 its λ was typically 1.5 times the value inferred from experiment, and a few metals that hardly superconduct, or don't, got transitions of up to 12 K."}, "notes": ["The mesh of phonons stands for a supercell 11 Å wide. The electrons' smearing of 0.4 eV, with which the phonons were calculated, can hide a weak charge-density wave. For the sums over the Fermi surface, the phonons and their coupling were interpolated onto a much denser mesh.", "With an eighth of the points on the mesh for the Fermi surface, λ comes out within 1%, and the transition within 0.1 K. The full mesh's density of states is within 3% of the converged one. The phonons' own mesh wasn't refined. At q = (0, 0, 0.5), q = (0.5, 0, 0), q = (0.5, 0, 0.5) and q = (0.5, 0.5, 0) in the reciprocal axes of the cell that is given, where a distortion would double the primitive cell, the phonons are merely interpolated, so an instability there could be missed.", "Spin–orbit coupling is left out, which may matter with Pt.", "Our own script gets the gap at 0 K, which is Δ and not 2Δ, from the isotropic transition by Mitrović's fit, the coherence length from that gap, and the penetration depth from λ and the plasma energy, as means over directions for a crystal without defects."], "caution": "The crystal's structure or ground state is in some doubt; see the notes after the results.", "structure": {"cell": {"a": 3.076, "c": 6.031}, "sites": [["Ti", "2g", 0, 0, 0.232], ["Mn", "1c", 0.5, 0.5, 0], ["Pt", "1d", 0.5, 0.5, 0.5]], "relaxed_in": "r²SCAN", "starting_structure": "a calculated one from the Open Quantum Materials Database"}, "values": {"electron_phonon_coupling_lambda": 0.51, "lambda_by_the_element_that_moves": {"Ti": 0.16, "Mn": 0.07, "Pt": 0.28}, "three_lowest_branches_share_of_lambda_percent": 60, "most_strongly_coupled_share_of_the_zone_that_gives_half_of_lambda_percent": 39, "superconducting_temperature_K": 1.1, "superconducting_temperature_at_other_mu_star_K": {"0.10": 1.8, "0.16": 0.57}, "superconducting_temperature_anisotropic_K": 1.3, "superconducting_temperature_by_mcmillans_formula_K": 1.3, "superconducting_temperature_by_allen_and_dynes_formula_K": 1.3, "superconducting_gap_meV": 0.17, "gap_spread_percent": 66, "london_penetration_depth_nm": 51, "coherence_length_nm": 370, "sommerfeld_coefficient_with_phonon_enhancement_mJ_per_K2_per_mol_of_formula_units": 9.1, "states_of_both_spins_at_fermi_level_per_eV_per_atom": 0.64, "plasma_energy_eV": 4.7, "root_mean_square_fermi_speed_1e6_m_per_s": 0.43, "coupling_weighted_logarithmic_mean_phonon_energy_meV": 14, "coupling_weighted_root_mean_square_phonon_energy_meV": 20, "lambda_times_mean_square_phonon_energy_meV2": 210, "phonon_energy_below_which_half_of_lambda_lies_meV": 11, "highest_phonon_energy_meV": 44}, "ground_state": {"method": "r²SCAN", "program": "dft", "energy_above_hull_meV_per_atom": 21, "magnetic_order": "none"}, "notes_on_the_results": {"notes": ["The anisotropic transition temperature is from equations that let the gap vary over the Fermi surface, and follow the density of states away from the Fermi level. At a quarter of that temperature, the middle 90% of the states at the Fermi level have gaps of 0.11 to 0.23 meV, a spread of 66% of their mean.", "The remaining notes are on the crystal's structure and ground state.", "Learned potentials relaxed some other structures of this formula and put them higher, and DFT didn't calculate them, so one may still be lower."]}, "run_times": {"this_property": ["r²SCAN single point (4 atoms, 144 k-points): 6 s on 4 vCPUs (Intel Xeon).", "r²SCAN relaxation (4 atoms, 648 k-points, 3 steps): 12 s on 4 vCPUs (Intel Xeon).", "r²SCAN relaxation (4 atoms, 3,584 k-points, 3 steps): 10 s on 16 vCPUs (Intel Xeon).", "r²SCAN DFPT electron–phonon coupling with its ground state, Boltzmann resistivity and Eliashberg equations (4 atoms, 486 k-points, 18-point q-mesh, 9,216-point fine k- and q-mesh): 29 min on 16 vCPUs (Intel Xeon).", "Together these used 7.7 vCPU-hours."]}}